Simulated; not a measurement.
{"material": "amorphous SiO₂/largely crystalline HfO₂ with an oxide layer of Tc", "family": "dipole layers between amorphous silica and largely crystalline hafnia", "design": {"dopant": "Tc", "codopant": null, "share": 50}, "added_cations_1e14_per_cm2": {"Tc": 7.26}, "method": "Learned potentials made this structure. NEP89 quenched the two films, and PET-MAD relaxed them, and then, with every mass set to 25 u, melted the middle of the stack at 5000 K, held it at 3200 K for 4.5 ps, cooled it to 1400 K in 9 ps and then to 100 K, and relaxed it. r²SCAN at 500 eV (PAW, Γ point, dipole correction) then relaxed it for up to 12 steps, towards 0.12 eV/Å. Atoms tagged 0 stayed where the potentials put them, and those tagged 2 moved as one body. The undoped stacks' and crystalline oxides' values were calculated beforehand in the DFT code, with the same PAW files. A threshold shift is the vacuum step of a blank, which is the same stack with a layer of HfO₂, less this stack's. In trials with Tc alone, no chain of bonds joined the silica to the hafnia in 8 of 11 cells. The shift of such a cell is that of two separate faces with the oxide between them, and not of a bonded gate stack.", "check_against_measurements": "This method missed its check: for six elements, differences between mean shifts were 0.32 V off, where 0.25 was allowed and predicting no change gives 0.44. That supports a large change's direction, and not its size. The other quantities are unchecked. No measured shift was compared for Tc.", "limits": "There is no silicon channel, gate metal or fixed charge, and the layer was put at the interface by hand. The potentials have no explicit long-range electrostatics. PET-MAD's energies favour large dipoles more than r²SCAN's do, so it probably exaggerates differences between layers. The slab's free faces can set its gap. The melt's height is fixed by an assumed volume for each oxide, which the added thickness mostly repeats.", "note": "This is one small glass. Its step scatters from glass to glass by 0.6 to 1.2 V, depending on the layer, so only the mean of many is a prediction. A state's shares are as the DFT code divides it among the atoms, and another division would give other shares.", "zero_of_the_shifts": "The blank only adds HfO₂ to HfO₂, which should shift nothing, yet its vacuum step lies 0.26 ± 0.05 V from that of the stack with no layer, for an unknown cause. So the zero of these shifts is unsure by about that much, and those from the blank were mostly more negative than the measured ones.", "left_out_of_the_mean_because": "the gap was under 0.2 eV", "r2SCAN": {"vacuum_step_hafnia_less_silica_eV": -1.453, "slab_gap_eV": 0.053, "highest_filled_state_shares": {"O": 0.92, "Si": 0.05, "Hf": 0.0, "Tc": 0.03}, "lowest_empty_state_shares": {"O": 0.49, "Si": 0.01, "Hf": 0.0, "Tc": 0.49}, "threshold_shift_V": -0.443, "largest_force_left_eV_per_angstrom": 1.127, "dopants": {"Tc": {"effective_coordination_number": 3.99, "oxygen_bond_angstrom": 1.729, "share_of_its_oxygens_on_Si": 0.16, "share_of_its_oxygens_on_Hf": 0.25}}, "Si_O_Si_bridges": 46, "oxygens_on_one_Si": 5, "O_O_bonds": 0}, "structure_from_the_learned_potentials": {"cell_angstrom": [10.5, 10.5, 32.0], "elements": "O O O O Si Si O Si Si Si Si O O Si O O O O Si O O O Si O O O Si Si O Si Si Si Si O O O O Si O O O Si O Si O O O O Si O O O O O O Si Si O Si O O O O O Si O O O O Si O O Hf O O O O O O O O O O O O O O Hf O Hf O Hf O O Hf O O O O O Hf Hf O Hf O O O O O Hf O Hf Hf Hf O Hf O Hf O Hf O O O O O O Hf Hf Hf O Hf O O O Hf Hf Hf O O O O Hf Hf O O O O O O O O O O O O O O Tc Tc Tc O O O O O O O O O O O Tc Tc Tc O O Tc O Tc O", "tags": "111001101011111101001001001001000101011101111011100000110100111010100101112111121122211222112212121121212222222112221212121211122212112121121112111111111111111111111111111111111111", "positions_angstrom": [[1.855, 3.258, 10.432], [3.21, 7.936, 12.809], [0.524, 6.901, 13.021], [1.158, 9.436, 7.098], [10.282, 9.322, 7.904], [7.653, 7.365, 11.177], [5.756, 8.554, 14.544], [3.871, 9.848, 6.412], [10.389, 5.957, 11.843], [7.702, 5.45, 6.364], [4.005, 0.102, 9.311], [3.917, 6.94, 10.444], [1.089, 5.716, 10.799], [1.319, 0.548, 13.584], [4.0, 9.572, 10.688], [9.83, 4.47, 12.269], [6.388, 6.367, 6.165], [0.006, 1.537, 10.229], [8.786, 3.986, 8.757], [4.925, 8.612, 6.242], [10.311, 4.407, 8.997], [4.45, 1.598, 8.734], [5.206, 7.167, 6.925], [8.085, 0.583, 9.889], [5.641, 7.363, 8.49], [8.546, 9.056, 5.324], [3.283, 8.239, 11.153], [4.771, 2.083, 7.22], [7.656, 3.997, 5.629], [1.259, 4.558, 9.685], [1.164, 9.407, 5.486], [3.706, 4.853, 7.821], [9.131, 0.048, 5.727], [4.832, 4.95, 9.028], [3.899, 6.18, 6.885], [8.175, 3.667, 10.242], [9.299, 10.493, 7.357], [8.485, 3.65, 11.833], [6.378, 10.22, 11.726], [7.5, 3.164, 15.163], [9.624, 7.906, 7.444], [9.598, 0.214, 10.337], [1.634, 8.398, 11.116], [9.067, 0.801, 13.136], [5.7, 10.181, 9.131], [0.422, 7.996, 5.078], [2.493, 0.731, 9.792], [7.617, 8.581, 10.127], [5.239, 6.373, 9.703], [3.931, 3.467, 6.989], [6.352, 2.299, 7.088], [4.395, 0.877, 6.177], [0.125, 0.099, 5.021], [2.744, 9.601, 5.228], [2.515, 0.977, 14.597], [1.586, 1.681, 10.639], [9.46, 7.758, 5.808], [9.506, 10.299, 11.923], [7.792, 2.586, 6.435], [8.871, 6.288, 5.588], [9.098, 6.667, 11.167], [8.503, 2.162, 12.47], [1.184, 9.433, 13.618], [8.246, 1.367, 5.445], [6.879, 10.028, 10.13], [8.867, 2.793, 7.646], [4.417, 7.965, 18.768], [2.251, 5.004, 8.519], [7.91, 5.144, 7.969], [1.56, 8.134, 12.74], [3.472, 9.816, 8.0], [10.281, 9.516, 9.494], [1.832, 2.527, 21.607], [2.318, 6.218, 19.443], [1.408, 9.503, 26.976], [3.208, 0.81, 21.336], [0.272, 7.189, 20.839], [8.366, 2.492, 23.302], [5.596, 5.976, 23.115], [6.65, 6.005, 26.979], [3.113, 9.576, 23.297], [0.664, 4.257, 21.332], [1.722, 7.753, 25.16], [9.466, 9.508, 26.927], [9.462, 6.012, 26.934], [6.018, 7.724, 21.371], [10.148, 5.832, 18.634], [5.503, 0.755, 26.548], [4.253, 4.262, 24.966], [8.095, 6.008, 25.457], [7.869, 4.317, 17.714], [4.509, 7.751, 22.841], [4.252, 0.755, 24.961], [6.978, 4.257, 25.164], [7.006, 5.885, 21.628], [6.977, 0.756, 25.163], [3.103, 5.974, 23.305], [4.208, 6.015, 26.924], [8.327, 6.095, 23.234], [5.265, 0.486, 14.027], [5.507, 4.257, 26.551], [4.537, 0.783, 22.866], [6.977, 7.757, 25.166], [4.508, 4.227, 22.849], [1.726, 0.755, 25.159], [9.505, 0.757, 24.973], [9.464, 2.506, 26.928], [6.651, 9.507, 26.979], [1.723, 4.259, 25.154], [2.84, 9.504, 25.443], [4.21, 9.508, 26.916], [9.784, 0.733, 22.81], [2.002, 9.703, 21.529], [0.26, 0.755, 26.554], [9.504, 4.259, 24.974], [5.502, 7.756, 26.552], [0.433, 9.354, 22.834], [0.261, 4.256, 26.555], [8.605, 8.068, 21.215], [0.258, 7.754, 26.558], [2.987, 7.779, 21.467], [1.407, 6.002, 26.978], [8.366, 9.458, 23.318], [1.407, 2.509, 26.97], [5.612, 9.493, 23.115], [3.105, 2.504, 23.3], [7.113, 2.501, 21.613], [2.843, 6.006, 25.446], [8.093, 9.507, 25.455], [4.21, 2.507, 26.915], [9.778, 4.242, 22.837], [6.651, 2.506, 26.975], [5.662, 2.531, 23.111], [8.413, 0.747, 21.395], [8.095, 2.506, 25.454], [9.765, 7.726, 22.889], [2.842, 2.508, 25.441], [10.311, 3.695, 16.618], [0.374, 2.497, 23.095], [9.505, 7.754, 24.973], [0.421, 6.055, 23.084], [1.919, 5.878, 21.595], [7.052, 9.565, 21.64], [4.252, 7.755, 24.963], [8.244, 5.8, 14.971], [1.89, 2.606, 19.495], [2.272, 7.722, 17.137], [1.938, 9.163, 19.478], [9.459, 8.473, 18.555], [2.755, 1.4, 17.124], [2.637, 4.203, 17.298], [0.699, 0.789, 21.306], [9.199, 0.627, 18.27], [5.929, 0.768, 21.381], [10.363, 1.106, 14.054], [8.384, 4.256, 21.408], [4.816, 2.342, 15.882], [9.519, 4.198, 18.014], [7.136, 4.643, 14.454], [2.754, 7.763, 18.738], [9.758, 3.047, 19.21], [7.972, 10.482, 14.059], [7.151, 2.138, 19.431], [5.903, 4.244, 21.273], [3.156, 4.245, 21.371], [4.423, 10.085, 16.388], [7.063, 9.736, 19.456], [6.801, 0.68, 17.058], [6.477, 6.323, 10.756], [1.725, 1.255, 12.207], [7.246, 4.403, 12.619], [4.178, 0.882, 15.367], [7.549, 0.673, 18.564], [9.367, 7.223, 19.628], [7.818, 6.381, 19.621], [4.556, 2.85, 18.726], [6.501, 9.51, 13.423], [7.4, 8.005, 12.66], [2.98, 2.784, 18.143], [5.58, 5.118, 14.857]]}, "structure_after_r2SCAN": {"cell_angstrom": [10.5, 10.5, 32.0], "elements": "O O O O Si Si O Si Si Si Si O O Si O O O O Si O O O Si O O O Si Si O Si Si Si Si O O O O Si O O O Si O Si O O O O Si O O O O O O Si Si O Si O O O O O Si O O O O Si O O Hf O O O O O O O O O O O O O O Hf O Hf O Hf O O Hf O O O O O Hf Hf O Hf O O O O O Hf O Hf Hf Hf O Hf O Hf O Hf O O O O O O Hf Hf Hf O Hf O O O Hf Hf Hf O O O O Hf Hf O O O O O O O O O O O O O O Tc Tc Tc O O O O O O O O O O O Tc Tc Tc O O Tc O Tc O", "tags": "111001101011111101001001001001000101011101111011100000110100111010100101112111121122211222112212121121212222222112221212121211122212112121121112111111111111111111111111111111111111", "positions_angstrom": [[1.866, 3.306, 10.487], [3.245, 7.91, 12.798], [0.562, 6.905, 13.049], [1.158, 9.436, 7.098], [10.282, 9.322, 7.904], [7.578, 7.399, 11.19], [6.198, 8.627, 14.825], [3.871, 9.848, 6.412], [10.365, 5.997, 11.881], [7.702, 5.45, 6.364], [4.025, 0.091, 9.315], [3.898, 6.904, 10.432], [1.01, 5.759, 10.778], [1.378, 0.54, 13.616], [4.038, 9.533, 10.68], [9.789, 4.521, 12.3], [6.388, 6.367, 6.165], [0.071, 1.533, 10.286], [8.786, 3.986, 8.757], [4.925, 8.612, 6.242], [10.318, 4.372, 9.003], [4.45, 1.598, 8.734], [5.206, 7.167, 6.925], [8.148, 0.61, 9.908], [5.641, 7.363, 8.49], [8.546, 9.056, 5.324], [3.293, 8.214, 11.142], [4.771, 2.083, 7.22], [7.656, 3.997, 5.629], [1.252, 4.58, 9.692], [1.164, 9.407, 5.486], [3.706, 4.853, 7.821], [9.131, 0.048, 5.727], [4.84, 4.935, 9.02], [3.899, 6.18, 6.885], [8.18, 3.681, 10.25], [9.299, 10.493, 7.357], [8.47, 3.684, 11.84], [6.503, 10.304, 11.782], [7.42, 3.22, 15.171], [9.624, 7.906, 7.444], [9.655, 0.218, 10.345], [1.65, 8.407, 11.13], [9.154, 0.854, 13.114], [5.731, 10.242, 9.189], [0.422, 7.996, 5.078], [2.563, 0.762, 9.872], [7.61, 8.611, 10.15], [5.229, 6.363, 9.686], [3.931, 3.467, 6.989], [6.352, 2.299, 7.088], [4.395, 0.877, 6.177], [0.125, 0.099, 5.021], [2.744, 9.601, 5.228], [2.573, 0.934, 14.673], [1.642, 1.72, 10.695], [9.46, 7.758, 5.808], [9.547, 10.304, 11.944], [7.792, 2.586, 6.435], [8.871, 6.288, 5.588], [9.04, 6.773, 11.341], [8.556, 2.196, 12.487], [1.241, 9.432, 13.629], [8.246, 1.367, 5.445], [6.927, 10.082, 10.17], [8.867, 2.793, 7.646], [5.012, 7.901, 19.084], [2.251, 5.004, 8.519], [7.91, 5.144, 7.969], [1.6, 8.125, 12.75], [3.472, 9.816, 8.0], [10.306, 9.514, 9.5], [2.376, 2.344, 22.031], [3.047, 6.005, 19.78], [1.934, 9.329, 27.362], [3.77, 0.648, 21.705], [0.841, 6.82, 20.758], [8.924, 2.314, 23.679], [6.137, 5.806, 23.492], [7.176, 5.831, 27.364], [3.64, 9.397, 23.666], [1.223, 4.043, 21.687], [2.248, 7.579, 25.545], [9.992, 9.334, 27.312], [9.988, 5.838, 27.319], [6.553, 7.542, 21.728], [10.488, 5.888, 18.452], [6.029, 0.581, 26.933], [4.779, 4.088, 25.352], [8.621, 5.834, 25.842], [8.367, 4.273, 17.555], [5.043, 7.57, 23.218], [4.779, 0.581, 25.346], [7.504, 4.083, 25.549], [7.557, 5.718, 22.016], [7.503, 0.582, 25.548], [3.62, 5.781, 23.652], [4.735, 5.841, 27.31], [8.86, 5.893, 23.644], [5.116, 0.169, 13.892], [6.033, 4.083, 26.936], [5.086, 0.61, 23.257], [7.503, 7.583, 25.551], [5.053, 4.051, 23.236], [2.252, 0.581, 25.544], [10.031, 0.582, 25.358], [9.99, 2.332, 27.313], [7.178, 9.333, 27.364], [2.249, 4.085, 25.539], [3.367, 9.33, 25.828], [4.736, 9.334, 27.301], [10.324, 0.558, 23.197], [2.566, 9.538, 21.902], [0.786, 0.581, 26.939], [10.03, 4.085, 25.359], [6.028, 7.582, 26.937], [0.956, 9.114, 23.104], [0.787, 4.082, 26.94], [9.138, 7.733, 21.578], [0.784, 7.58, 26.943], [3.528, 7.599, 21.815], [1.933, 5.827, 27.363], [8.898, 9.289, 23.681], [1.933, 2.334, 27.356], [6.151, 9.308, 23.477], [3.643, 2.332, 23.684], [7.66, 2.327, 22.018], [3.369, 5.832, 25.831], [8.619, 9.333, 25.84], [4.736, 2.333, 27.3], [10.328, 4.074, 23.21], [7.177, 2.332, 27.36], [6.206, 2.358, 23.51], [8.971, 0.566, 21.779], [8.621, 2.332, 25.839], [10.231, 7.562, 23.33], [3.368, 2.334, 25.826], [10.606, 4.37, 15.951], [0.924, 2.332, 23.494], [10.031, 7.579, 25.358], [0.937, 5.961, 23.27], [2.505, 5.671, 21.898], [7.591, 9.381, 21.998], [4.778, 7.581, 25.348], [7.618, 5.954, 15.009], [2.47, 2.319, 19.789], [2.852, 7.551, 17.512], [2.504, 8.984, 19.842], [9.767, 8.39, 19.024], [3.124, 1.177, 17.229], [2.696, 3.99, 17.541], [1.256, 0.632, 21.702], [9.627, 0.54, 18.464], [6.484, 0.592, 21.779], [10.417, 1.098, 14.086], [8.942, 4.076, 21.79], [5.148, 1.985, 15.818], [10.038, 4.347, 17.54], [6.844, 4.592, 14.398], [3.364, 7.605, 19.105], [10.634, 3.005, 18.349], [7.994, 10.549, 14.05], [7.703, 2.059, 19.831], [6.458, 4.079, 21.674], [3.719, 4.039, 21.718], [4.618, 9.75, 16.312], [7.587, 9.668, 19.826], [7.092, 0.635, 17.483], [6.464, 6.323, 10.747], [1.796, 1.296, 12.273], [7.185, 4.373, 12.598], [4.152, 0.666, 15.592], [8.008, 0.608, 18.901], [9.836, 6.969, 19.859], [8.312, 6.111, 19.906], [4.906, 2.877, 18.627], [6.553, 9.608, 13.521], [7.152, 8.044, 12.672], [3.287, 2.63, 18.315], [5.179, 4.722, 14.601]]}, "run_times": ["melt and quench of 2 cells with the learned potential PET-MAD, 64 runs (180 atoms): 2,883 to 8,793 s each on 4 vCPUs (AMD EPYC, Intel Xeon).", "r²SCAN relaxation, 114 runs (180 atoms): 167 to 1,161 s each on 16 vCPUs (AMD EPYC, Intel Xeon).", "HSE06 single point, 4 runs (180 atoms): 916 to 1,909 s each on 16 vCPUs (AMD EPYC, Intel Xeon).", "r²SCAN relaxation (180 atoms): 895 s on 16 vCPUs (AMD EPYC)."]}